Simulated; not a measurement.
{"formula": "FeBe4Al", "space_group": "F-43m", "property": "electric field gradients and quadrupole couplings", "method": {"name": "r²SCAN", "program": "dft", "known_error": "In our tests on 74 crystals, none a known magnet or with a U, 83 quadrupole couplings lay typically 10% from the measured ones, but small ones can be far off, and in four salts with nearly degenerate d orbitals Fe's Mössbauer splittings were mostly 1.6 to 3 times too large."}, "notes": ["The gradients are for atoms at rest. Vzz is the tensor's principal value of largest size. A coupling is the size of eQVzz/h, for the isotope's tabulated quadrupole moment Q (Stone, IAEA, INDC(NDS)-0833, 2021).", "The gradients are those of the magnetic state, whose order, uneven filling of the orbitals or slight distortion can give a site a gradient or an asymmetry that the structure's symmetry forbids. Where it makes a site's atoms differ, the largest is given. An NQR line leaves out the hyperfine field of that order, which would split it.", "The remaining notes are on the crystal's structure and ground state.", "r²SCAN can give a metal moments that are too large, or that the real one lacks, and can choose the wrong order."], "caution": "Some of these results are doubtful; see the notes after them.", "structure": {"cell": {"a": 6.015}, "sites": [["Fe", "4a", 0, 0, 0], ["Be", "16e", 0.6264, 0.6264, 0.6264], ["Al", "4c", 0.25, 0.25, 0.25]], "relaxed_in": "r²SCAN", "starting_structure": "a calculated one from the Materials Project"}, "values": {"sites": {"Fe": {"Vzz_1e21_V_per_m2": 0.59, "asymmetry": 0.0}, "Be": {"Vzz_1e21_V_per_m2": -0.11, "asymmetry": 0.51, "Vzz_axis": "at 45° to its shortest bond (to Be)", "isotope": "9Be", "quadrupole_coupling_size_MHz": 0.146, "highest_NQR_line_MHz": 0.076}, "Al": {"Vzz_1e21_V_per_m2": 0.28, "asymmetry": 0.0, "isotope": "27Al", "quadrupole_coupling_size_MHz": 0.993, "highest_NQR_line_MHz": 0.298}}}, "ground_state": {"method": "r²SCAN", "program": "dft", "energy_above_hull_meV_per_atom": 0, "magnetic_order": "antiferromagnetic"}, "notes_on_the_results": {"notes": ["At Fe and Al, a coarser mesh of k-points may change the gradient by up to a quarter, or by 0.04 × 10²¹ V/m² where it is small.", "The remaining notes are on the crystal's structure and ground state.", "In its magnetic order, a distortion strains the crystal by up to 0.2%, which is averaged out in the structure that is given."]}, "run_times": {"this_property": ["r²SCAN single point with electric field gradients, 2 runs (12 atoms, spin-polarised): 15 s (1,694 k-points) and 18 s (768 k-points) on 16 vCPUs."]}}